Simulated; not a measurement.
{"formula": "La2Rh4Sb3Te", "space_group": "P-4m2", "property": "magnetic ground state among collinear orders", "method": {"name": "r²SCAN", "program": "dft", "known_error": "On metals with no moment on V to Ni or in an f shell in our tests, it told rightly whether a magnet has a net moment or is an antiferromagnet in 4 of 7, gave moments to 7 of 18 that have no magnetic order, and made weak magnets' moments several times too large. Its competing phases and elements may have used any of our builds. Put on one zero, their energies agreed within 0.13 meV per atom in nine of ten, but about one magnetic run in fifty ended in another state."}, "notes": ["The moments are spins alone, and a site's is that within a sphere whose radius is about 0.4 of its atom's shortest bond.", "A label such as Rh1 counts that element's sites, in the structure's order.", "The values with spin–orbit coupling rest on a further run, with no atom moved and the spins started along c. All the others leave it out.", "The magnetic orders were compared without spin–orbit coupling, which is strong on Rh, and can change which is lowest."], "caution": "Some of these results are doubtful; see the notes after them.", "values": {"magnetic_order": "antiferromagnetic", "kind_of_order_is_decided_in_this_method": false, "net_moment_μB_per_formula_unit": 0.0, "site_moments_μB": {"Rh1": [0.42, -0.42], "Rh2": [0.43, -0.43]}, "with_spin_orbit": {"sizes_of_spin_moments_μB": {"Rh": {"from": 0.01, "to": 0.4}}}, "without_it_on_the_same_k_points": {"sizes_of_spin_moments_μB": {"Rh": {"from": 0.01, "to": 0.4}}}, "list_of_orders": [{"order": "the ground state's order (spins opposed in none of the Rh1–Rh2 pairs at 3.26 Å and all of the Rh1–Rh1 pairs at 10.36 Å)", "energy_meV_per_magnetic_atom": -0.4}, {"order": "parallel spins", "energy_meV_per_magnetic_atom": 0}, {"order": "spins opposed in 1/4 of the Rh1–Rh2 pairs at 3.26 Å and none of the Rh1–Rh1 pairs at 10.36 Å (0.2 μB on Rh)", "energy_meV_per_magnetic_atom": 13.4}]}, "structure": {"cell": {"a": 4.606, "c": 10.361}, "sites": [["La", "2g", 0, 0.5, 0.2444], ["Rh", "1a", 0, 0, 0], ["Rh", "1b", 0.5, 0.5, 0], ["Rh", "2g", 0, 0.5, 0.6188], ["Sb", "1c", 0.5, 0.5, 0.5], ["Sb", "2g", 0, 0.5, 0.8693], ["Te", "1d", 0, 0, 0.5]], "relaxed_in": "r²SCAN", "starting_structure": "a calculated one from the Alexandria database"}, "ground_state": {"method": "r²SCAN", "program": "dft", "energy_above_hull_meV_per_atom": 83}, "notes_on_the_results": {"notes": ["By their coarse meshes of k-points, the list's energies can be several meV off.", "The magnetic order is undecided, since the lowest states are too close to rank with confidence. One of them has a net moment of 0.9 μB per formula unit, and the values are for another. Spins are parallel out to 10.30 Å, and opposed in all of the Rh1–Rh1 pairs at 10.36 Å and in all of the Rh2–Rh2 pairs at 10.36 Å. The spins form alternating (001) layers, 10.4 Å apart. DFT often gives a metal weak moments that the real one lacks, so this one's may not be real.", "This is the lowest state found from 11 collinear starts. The list's distances and energies, per magnetic atom, are from rougher runs with fewer k-points, on the structure relaxed from parallel spins. With the full k-points, and relaxed only where that promised a gain, this state lies 0.4 meV per magnetic atom below parallel spins. Relaxing this order promised next to no gain, so its structure is the one to which the parallel start relaxed. The list leaves out the state without moments, which lies at +13.7. The atoms that count as magnetic here are half of the Rh."]}}